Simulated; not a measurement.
{"formula": "CaNiIrSi2", "space_group": "I-4m2", "property": "magnetic moments under pressure", "method": {"name": "r²SCAN, from cells of slightly less and more volume with the shape and atoms relaxed, at 0 K", "program": "dft", "known_error": "In our tests of r²SCAN on three strongly magnetic metals, the net moment's fall with pressure was within 12% of the measured one in two of them, but three times too small in YFe₂, and in 29 crystals whose d ln m/d ln V was 1 or more, another meta-GGA found no magnetic order in half, and typically differed by a factor of two in the rest."}, "notes": ["The values leave out spin–orbit coupling."], "caution": "The crystal's structure or ground state is in some doubt; see the notes after the results.", "structure": {"cell": {"a": 3.985, "c": 10.04}, "sites": [["Ca", "2a", 0, 0, 0], ["Ni", "2c", 0, 0.5, 0.25], ["Ir", "2d", 0, 0.5, 0.75], ["Si", "4e", 0, 0, 0.3748]], "relaxed_in": "r²SCAN", "starting_structure": "a calculated one, made by putting other elements into a structure from the Materials Project or the Crystallography Open Database and relaxing it with the learned potential PET-OMat"}, "values": {"log_moment_slope_with_log_volume": 7.41, "hydrostatic_bulk_modulus_GPa": 124}, "ground_state": {"method": "r²SCAN", "program": "dft", "energy_above_hull_meV_per_atom": 21, "magnetic_order": "antiferromagnetic", "kind_of_order_is_decided_in_this_method": false}, "notes_on_the_results": {"notes": ["With 2% less and more volume (steps of 0.02 in ln V), and the shape and atoms relaxed, in the same magnetic order, the pressure changes by +2.60 and −2.35 GPa, which is a bulk modulus of 124 GPa. Each 1% of volume changes a by 0.37% and c by 0.27%.", "The integral of the spin density's size, which is 0.09 μB per atom, changes by −16.62% when squeezed and by +13.02% when stretched, so d ln m/d ln V is 7.41.", "The remaining notes are on the crystal's structure and ground state.", "The magnetic order is undecided, since the lowest states are too close to rank with confidence. DFT often gives a metal weak moments that the real one lacks, so this one's may not be real."]}, "run_times": {"this_property": ["r²SCAN relaxation in a fixed cell, 6 runs (10 atoms, 560 k-points, spin-polarised): from 35 s (1 step) to 61 s (3 steps) on 16 vCPUs (AMD EPYC), summing to 5.0 min."]}}